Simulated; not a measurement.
{"formula": "LiCa3OsO6", "space_group": "R-3c", "property": "surface energy and band edges", "of": {"face": "(1 0 -1 1)", "termination": "half a plane of LiCa, with O at 0.26 Å beneath it as cut"}, "method": {"name": "r²SCAN on a slab, with HSE06 for the band edges that are marked so", "program": "dft", "known_error": "Magnets with a gap are untested, and on ten faces of other crystals ionisation energies were on average 0.8 eV too low in r²SCAN and 0.4 eV off in HSE06, and up to 1.7 and 1.1 too low."}, "notes": ["The slab was started in the crystal's magnetic order, and no other was tried at the face.", "The band edges are the crystal's own, and leave out the face's states in the gap.", "The moments are sizes, for each element's outermost atoms, however deep those lie. Each is within a sphere whose radius is about 0.4 of its atom's shortest bond, so a change in that bond at the face changes the value by that alone.", "The cut leaves half of one plane on each side, and a face that ends in a whole plane can have very different values.", "The cut breaks 24.2 Ca–O (2.31 to 2.75 Å), 7.3 Li–O (2.22 Å) and 4.8 Os–O (1.96 Å) bonds per nm², for the two new faces together.", "The slab's atoms weren't shaken in DFT, so any distortion that orders the orbitals at the face may have been missed. In our tests with a U on six faces whose ions have a choice of orbitals, shaking lowered two surface energies, by 12 and 23%.", "The slab is bare and stoichiometric. A learned potential (PET-OMat) chose its cut and starting positions, from which r²SCAN relaxed it, with its middle held. A reconstruction may have been missed.", "The remaining notes are on the crystal's structure and ground state.", "With spin–orbit coupling a gap in r²SCAN is usually too narrow, so it needn't be nearer the real one than the gap without.", "The magnetic orders were compared without spin–orbit coupling, which is strong on Os, and can change which is lowest.", "r²SCAN can choose the wrong magnetic order, or give one to a crystal that really has none."], "caution": "Some of these results are doubtful; see the notes after them.", "structure": {"cell": {"a": 9.254, "c": 10.748}, "sites": [["Li", "6a", 0, 0, 0.25], ["Ca", "18e", 0.3542, 0, 0.25], ["Os", "6b", 0, 0, 0], ["O", "36f", 0.0288, 0.1847, 0.3937]], "relaxed_in": "r²SCAN", "starting_structure": "a measured one from the Crystallography Open Database", "slab": {"atoms": 132, "thickness_A": 19.3, "surface_cell": {"a": 8.94, "b": 9.25, "gamma": 90.0}}}, "values": {"surface_energy_J_per_m2": 1.67, "ionisation_energy_eV": 4.05, "electron_affinity_eV": 2.58, "ionisation_energy_hse06_eV": 4.85, "electron_affinity_hse06_eV": 2.14, "gap_at_face_eV": 1.22, "empty_surface_states_below_conduction_bottom_eV": 0.25, "tensile_surface_stress_averaged_over_directions_N_per_m": -1.0, "outer_atoms_move_out_from_slab_middle_A": {"Li": -0.21, "Ca": -0.12}, "moment_within_spheres_of_topmost_atoms_μB": {"Os": 1.12}, "their_moment_within_spheres_in_the_crystal_μB": {"Os": 1.31}}, "ground_state": {"method": "r²SCAN", "program": "dft", "energy_above_hull_meV_per_atom": 0, "magnetic_order": "antiferromagnetic"}, "notes_on_the_results": {"notes": ["Relaxing moves O atoms by up to 1.5 Å, so the values are of a face that has rearranged, and may no longer end as it was cut.", "The surface stress isn't converged with thickness: a thinner slab gives -0.5 N/m.", "The values leave out spin–orbit coupling, which takes the crystal's gap from 1.47 to 1.19 eV, and can move both band edges.", "Another cut of this face, which the learned potential puts about as low or lower, wasn't calculated to the end or failed a check.", "The remaining notes are on the crystal's structure and ground state.", "Without a U, the gap in r²SCAN of a compound with moments on an open d shell can be several times too narrow."]}, "run_times": {"this_property": ["The learned potential PET-OMat, first guess at the structure, which DFT may not use (22 atoms): 9 s on 4 vCPUs (AMD EPYC).", "The learned potential PET-OMat, screening and relaxations of candidate slabs, 4 runs: from 68 s (at most 96 atoms, 1 face) to 7.1 min (at most 96 atoms, 9 faces) on 16 vCPUs, summing to 15 min.", "r²SCAN relaxation in a fixed cell, 6 runs (spin-polarised, cell with vacuum): from 45 s (110 atoms, 6 k-points, 4 steps) to 4.0 min (132 atoms, 4 k-points, 10 steps) on 16 vCPUs (AMD EPYC), summing to 10 min.", "r²SCAN single point, 16 runs (spin-polarised): from 7 s (22 atoms, 4×4×4 k-mesh) to 8.1 min (66 atoms, 81 k-points, cell with vacuum) on 16 vCPUs (AMD EPYC), summing to 27 min.", "r²SCAN single point with band energies, 3 runs (spin-polarised, cell with vacuum): from 3.0 min (110 atoms, 12 k-points, bands at 17 k-points) to 7.4 min (132 atoms, 9 k-points, bands at 17 k-points) on 16 vCPUs (AMD EPYC), summing to 14 min.", "r²SCAN single point with band energies (22 atoms, 32 k-points, bands at 1 k-point, spin-polarised): 14 s on 4 vCPUs (AMD EPYC).", "HSE06 single point (22 atoms, 32 k-points, spin-polarised): 20 s on 16 vCPUs (AMD EPYC).", "HSE06 single point, 3 runs (4 k-points, spin-polarised, cell with vacuum): from 1.9 min (66 atoms) to 5.0 min (88 atoms) on 16 vCPUs (AMD EPYC), summing to 9.5 min.", "Together these used 20 vCPU-hours.", "These runs were for 4 cuts of its faces together."]}}